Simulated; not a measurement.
{"property": "binding energies and charge levels of a defect pair", "host": "monoclinic ZrO₂", "formula": "ZrO2", "space_group": "P2_1/c", "defect": "N on a site of O next to an interstitial H", "symbol": "N_O–H_i", "method": "The defects' values and the gaps are calculated by DFT, and not measured. The main ones are the hybrid HSE06's, with PBE0's and r²SCAN's beside them where those were obtained. The program is the DFT code, a plane-wave PAW code, at 420 eV, with one mean-value k-point in each supercell. In every functional the cell is held at r²SCAN's lattice, and the host's sites and the distances between them are r²SCAN's. At each charge r²SCAN relaxed many starts in the small cell (sites, bonds made or broken, spins and random moves), and the best of those in the main cell. HSE06 then relaxed the best few at the charges that might be stable, with further starts where a carrier might settle on one atom. PBE0, whose gap is wider, relaxed HSE06's lowest states again. Charged cells have Kumagai and Oba's correction (Phys. Rev. B 89, 195205), by our own code, with the static permittivity. Band edges are the perfect crystal's in the same functional, a hybrid's from a coarse mesh plus r²SCAN's change to a fine one, and they aren't shifted to the measured gap. As a check of the size, r²SCAN's lowest structures were relaxed again in the large cell. There is no spin–orbit coupling, dispersion term or vibrational energy. Each run's spin is collinear and fixed. Open shells with no net spin were tried only on dangling bonds in a covalent crystal, or where some moments had turned over by themselves. Holes on separate anions were mostly tried only with parallel spins, so their net spin is undecided.", "known_error": "Against 60 measured levels of pairs, most of them in Si and none a deep one in an oxide, this method's HSE06 missed by 0.09 eV on average and by at most 0.42, so close levels or spins may be in the wrong order, and 14 of the 60 came out metastable or at or beyond a band's edge. Against 18 measured binding energies HSE06 missed by 0.21 eV on average and by at most 0.74, nearly always binding too strongly. Other functionals' values weren't checked against measurements. Levels in wide-gap oxides and nitrides are probably less sure, since they move with the share of exact exchange. The large cell moved about 95% of r²SCAN's levels and bindings by 0.09 eV or less, though it tends to move a layered host's further. Searching 61 defects again, with three times the random moves, found a lower state in HSE06 for 5 of them, by 0.2 to 0.5 eV, and at 7 of 183 stable charges.", "definitions": "The two parts are nearest neighbours of their kinds of site, and an interstitial lies beside its partner or on an atom beside it. A binding energy is the separate parts' energy less the pair's, so it's positive where they attract. At a fixed charge the parts share it in the cheapest way that their counted states allow, which may leave a hole (h⁺) or an electron (e⁻) to the crystal. At a given Fermi level each has its own stable charge, and electrons come and go at that level. A neutral defect is the lowest of its neutral state and its charged ones with their carriers given to the crystal, at the band's edge or self-trapped. Each charge has the lowest sites, shape and spin that were found for it, so a level may join states on unlike sites. Levels are thermodynamic. Stable charges, structures and unlabelled values are HSE06's. A level at or just beyond an edge is of a localised state, and may lie inside the real gap, above all where HSE06's is too narrow. Another functional's values are for the same charges, from its own valence band, and may lie outside its own gap. They're left out where no such state was obtained in it, or its lowest isn't counted. A state isn't counted if a carrier has over 30% of its weight spread on the far half of the atoms, so shallow, hydrogen-like levels are missing, and such a donor or acceptor shows as charged across the gap. Nor is one in which the host breaks down at an extreme charge, by joining its anions with more holes than the parts bring or by further atoms leaving their sites, though most that have a milder charge's shape do count, as do most pairs with v_O at +2. Such states weren't searched in full. A state's energy is its cell's less the perfect cell's, with its electrons exchanged at the valence band's top and no reservoir for its atoms. Its nearest atoms are in Å from its middle. An atom's moment is the spin in its share of the cell, which can be a neighbour's dangling bond's. A small v is a vacancy.", "notes_with_values_in_HSE06_unless_they_name_another_method": ["Some of these results are doubtful; see the notes after them."], "band_gap_eV": {"HSE06": 5.21, "PBE0": 5.97, "r2SCAN": 4.16}, "binding_energies": {"at_fixed_charge": [{"reaction": "N_O(+5) + H_i(+1) → N_O–H_i(+6)", "binding_eV": {"HSE06": -0.58, "PBE0": -0.58, "r2SCAN": -0.59, "r2SCAN_in_the_large_cell": -0.65}}, {"reaction": "N_O(+4) + H_i(+1) → N_O–H_i(+5)", "binding_eV": {"HSE06": -0.5, "PBE0": -0.5, "r2SCAN": -0.45, "r2SCAN_in_the_large_cell": -0.46}}, {"reaction": "N_O(+1) + H_i(+1) → N_O–H_i(+2)", "binding_eV": {"HSE06": 0.75, "PBE0": 0.75, "r2SCAN": 0.75, "r2SCAN_in_the_large_cell": 0.75}}, {"reaction": "N_O(-1) + H_i(+1) → N_O–H_i(0)", "binding_eV": {"HSE06": 0.78, "PBE0": 0.79, "r2SCAN": 0.81, "r2SCAN_in_the_large_cell": 0.82}}, {"reaction": "N_O(-1) + H_i(-1) → N_O–H_i(-2)", "binding_eV": {"HSE06": -0.16, "PBE0": -0.16, "r2SCAN": -0.16, "r2SCAN_in_the_large_cell": -0.15}}], "by_fermi_level_in_HSE06": [{"fermi_level": "the host's own trapped hole's", "reaction": "N_O(+5) + H_i(+1) → N_O–H_i(+6)", "binding_eV": {"HSE06": -0.58}}, {"fermi_level": "mid-gap", "reaction": "N_O(-1) + H_i(+1) → N_O–H_i(0)", "binding_eV": {"HSE06": 0.78}}, {"fermi_level": "the conduction band's bottom", "reaction": "N_O(-1) + H_i(-1) → N_O–H_i(-2)", "binding_eV": {"HSE06": -0.16}}], "between_neutral_defects_in_HSE06": {"binding_eV": {"HSE06": 4.27}, "with_their_carriers_in_the_crystal": []}}, "stable_charges_in_HSE06": [6, 5, 2, 0, -2], "charge_transition_levels": [{"transition": "(+6/+5)", "above_valence_band_eV": {"HSE06": 0.77, "PBE0": 1.15, "r2SCAN": -0.02, "r2SCAN_in_the_large_cell": -0.07}, "below_conduction_band_in_HSE06_eV": 4.43}, {"transition": "(+5/+2)", "above_valence_band_eV": {"HSE06": 1.22, "PBE0": 1.6, "r2SCAN": 0.46, "r2SCAN_in_the_large_cell": 0.45}, "below_conduction_band_in_HSE06_eV": 3.99}, {"transition": "(+2/0)", "above_valence_band_eV": {"HSE06": 1.73, "PBE0": 2.12, "r2SCAN": 0.93, "r2SCAN_in_the_large_cell": 0.94}, "below_conduction_band_in_HSE06_eV": 3.47}, {"transition": "(0/-2)", "above_valence_band_eV": {"HSE06": 4.47, "PBE0": 4.86, "r2SCAN": 3.71, "r2SCAN_in_the_large_cell": 3.71}, "below_conduction_band_in_HSE06_eV": 0.74}], "levels_of_metastable_charges_between": [{"transition": "(+5/+4)", "above_valence_band_eV": {"HSE06": 1.39, "r2SCAN": 0.6}, "below_conduction_band_in_HSE06_eV": 3.81}, {"transition": "(+4/+3)", "above_valence_band_eV": {"HSE06": 1.52, "r2SCAN": 0.68}, "below_conduction_band_in_HSE06_eV": 3.69}, {"transition": "(+3/+2)", "above_valence_band_eV": {"HSE06": 0.74, "r2SCAN": 0.1}, "below_conduction_band_in_HSE06_eV": 4.47}, {"transition": "(+2/+1)", "above_valence_band_eV": {"HSE06": 2.23, "r2SCAN": 1.24}, "below_conduction_band_in_HSE06_eV": 2.98}, {"transition": "(+1/0)", "above_valence_band_eV": {"HSE06": 1.24, "r2SCAN": 0.63}, "below_conduction_band_in_HSE06_eV": 3.97}, {"transition": "(-1/-2)", "above_valence_band_eV": {"HSE06": 3.68}, "below_conduction_band_in_HSE06_eV": 1.52}], "parts_alone": {"N_O": {"stable_charges_in_HSE06": [5, 4, 2, -1], "charge_transition_levels": [{"transition": "(+5/+4)", "above_valence_band_eV": {"HSE06": 0.85, "PBE0": 1.22, "r2SCAN": 0.12, "r2SCAN_in_the_large_cell": 0.12}, "below_conduction_band_in_HSE06_eV": 4.36}, {"transition": "(+4/+2)", "above_valence_band_eV": {"HSE06": 1.48, "PBE0": 1.86, "r2SCAN": 0.67, "r2SCAN_in_the_large_cell": 0.66}, "below_conduction_band_in_HSE06_eV": 3.73}, {"transition": "(+2/-1)", "above_valence_band_eV": {"HSE06": 1.81, "PBE0": 2.2, "r2SCAN": 1.06, "r2SCAN_in_the_large_cell": 1.06}, "below_conduction_band_in_HSE06_eV": 3.4}], "levels_of_metastable_charges_between": [{"transition": "(+4/+3)", "above_valence_band_eV": {"HSE06": 1.65, "PBE0": 2.02, "r2SCAN": 0.79, "r2SCAN_in_the_large_cell": 0.78}, "below_conduction_band_in_HSE06_eV": 3.56}, {"transition": "(+3/+2)", "above_valence_band_eV": {"HSE06": 1.32, "PBE0": 1.7, "r2SCAN": 0.56, "r2SCAN_in_the_large_cell": 0.54}, "below_conduction_band_in_HSE06_eV": 3.89}, {"transition": "(+2/+1)", "above_valence_band_eV": {"HSE06": 1.93, "PBE0": 2.33, "r2SCAN": 1.24, "r2SCAN_in_the_large_cell": 1.23}, "below_conduction_band_in_HSE06_eV": 3.27}, {"transition": "(+1/0)", "above_valence_band_eV": {"HSE06": 1.98, "PBE0": 2.35, "r2SCAN": 1.06, "r2SCAN_in_the_large_cell": 1.08}, "below_conduction_band_in_HSE06_eV": 3.22}, {"transition": "(0/-1)", "above_valence_band_eV": {"HSE06": 1.52, "PBE0": 1.91, "r2SCAN": 0.86, "r2SCAN_in_the_large_cell": 0.87}, "below_conduction_band_in_HSE06_eV": 3.69}]}, "H_i": {"stable_charges_in_HSE06": [1, -1], "charge_transition_levels": [{"transition": "(+1/-1)", "above_valence_band_eV": {"HSE06": 4.0, "PBE0": 4.39, "r2SCAN": 3.23, "r2SCAN_in_the_large_cell": 3.23}, "below_conduction_band_in_HSE06_eV": 1.21}], "levels_of_metastable_charges_between": [{"transition": "(+1/0)", "above_valence_band_eV": {"HSE06": 5.01}, "below_conduction_band_in_HSE06_eV": 0.2}, {"transition": "(0/-1)", "above_valence_band_eV": {"HSE06": 2.99}, "below_conduction_band_in_HSE06_eV": 2.22}]}}, "states": [{"method": "HSE06", "charge": 6, "stable_for_fermi_levels_eV": [0.0, 0.77], "net_spin_μB": 0, "structure": "One N lies between the sites, with 2 O at 1.23 to 1.25 Å and 2 Zr at 2.44 to 2.75 Å. One H lies between the sites, with 1 O at 0.97 Å. A 3-fold site of O is empty, 2.22 Å from the N and 2.35 Å from the H. Those two atoms are 4.10 Å apart. Of the host's other atoms, these have drawn apart: Zr–O from 2.16 to 2.89 Å.", "energy_eV": {"HSE06": 160.625}, "of_which_Kumagai_Oba_correction_eV": 2.876, "nearest_atoms": ["N -0.03 -1.34 -1.56", "H 0.20 0.80 1.93", "O -0.38 0.03 1.92", "O 0.25 -0.42 -2.34", "O 0.57 -2.39 -1.84", "O -0.10 2.27 3.28", "O -2.20 0.12 -1.17", "O 2.23 0.17 1.25", "Zr -1.49 -1.21 0.40", "Zr 1.82 1.74 -0.09", "Zr -1.06 1.48 -2.33", "O 0.77 2.13 -1.90", "Zr -1.91 1.24 3.04", "O 0.31 -2.15 0.74", "O 0.33 2.92 0.66", "O -2.13 -2.55 -1.05", "Zr 1.23 -1.48 2.57", "O 1.84 0.04 3.92", "Zr 2.39 -1.38 -2.86", "O -1.55 -2.56 -3.66", "O -2.01 2.77 -1.06"], "next_state_found": {"method": "HSE06", "higher_by_eV": {"HSE06": 0.21}, "net_spin_μB": 0, "structure": "One N lies between the sites, with 2 O at 1.22 to 1.23 Å and 1 Zr at 2.25 Å. One H lies between the sites, with 1 O at 0.97 Å. One O lies between the sites, with 1 N at 1.23 Å, 4 O at 2.13 to 2.72 Å and 2 Zr at 2.34 to 2.48 Å. A 3-fold site of O is empty, 2.26 Å from the N, 3.76 Å from the H and 1.04 Å from the O. A 3-fold site of O is empty, 1.54 Å from the N, 5.29 Å from the H and 2.04 Å from the O. The two empty sites are 2.80 Å apart. Of the host's other atoms, these have drawn apart: Zr–O from 2.16 to 2.90 Å and Zr–O from 2.07 to 2.72 Å."}}, {"method": "HSE06", "charge": 5, "stable_for_fermi_levels_eV": [0.77, 1.22], "net_spin_μB": 1, "structure": "One N lies between the sites, with 2 O at 1.33 to 1.35 Å and 2 Zr at 2.40 to 2.62 Å. One H lies between the sites, with 1 O at 0.97 Å. A 3-fold site of O is empty, 2.15 Å from the N and 2.38 Å from the H. Those two atoms are 4.08 Å apart. Its largest moments, in μB, are 0.64 on N, 0.17 on O and 0.12 on O.", "energy_eV": {"HSE06": 161.4}, "of_which_Kumagai_Oba_correction_eV": 2.011, "nearest_atoms": ["N -0.02 -1.29 -1.56", "H 0.20 0.78 1.95", "O -0.39 0.01 1.89", "O 0.19 -0.48 -2.60", "O 0.53 -2.48 -1.85", "O -0.11 2.24 3.26", "O 2.21 0.15 1.25", "O -2.25 0.09 -1.21", "Zr -1.47 -1.23 0.34", "Zr 1.79 1.71 -0.11", "Zr -1.07 1.40 -2.38", "O 0.75 2.12 -1.91", "Zr -1.92 1.21 3.01", "O 0.32 2.91 0.64", "O 0.28 -2.22 0.77", "O -2.17 -2.57 -1.07", "Zr 1.20 -1.51 2.56", "Zr 2.27 -1.40 -2.82", "O 1.81 0.02 3.90", "O -1.61 -2.57 -3.69", "O -2.02 2.72 -1.09"], "next_state_found": {"method": "HSE06", "higher_by_eV": {"HSE06": 0.02}, "net_spin_μB": 1, "structure": "One N lies between the sites, with 2 O at 1.33 to 1.35 Å and 2 Zr at 2.44 to 2.62 Å. One H lies between the sites, with 1 O at 0.97 Å. A 3-fold site of O is empty, 2.13 Å from the N and 2.26 Å from the H. Those two atoms are 4.36 Å apart. Its largest moments, in μB, are 0.64 on N, 0.17 on O and 0.12 on O."}}, {"method": "HSE06", "charge": 4, "stable_for_fermi_levels_eV": null, "net_spin_μB": 0, "structure": "One N lies 0.99 Å from a 3-fold site of O, with 2 O at 1.43 to 1.45 Å and 3 Zr at 2.22 to 2.73 Å. One H lies between the sites, with 1 O at 0.97 Å. One O lies between the sites, with 1 N at 1.43 Å, 2 Zr at 2.23 to 2.27 Å and 6 O at 2.34 to 2.88 Å. A 3-fold site of O is empty, 2.42 Å from the N, 3.75 Å from the H and 1.02 Å from the O.", "energy_eV": {"HSE06": 162.793}, "of_which_Kumagai_Oba_correction_eV": 1.269}, {"method": "HSE06", "charge": 3, "stable_for_fermi_levels_eV": null, "net_spin_μB": 1, "structure": "One N lies between the sites, with 1 H at 1.02 Å, 1 O at 1.32 Å and 3 Zr at 2.37 to 2.95 Å. One H lies between the sites, with 1 N at 1.02 Å and 3 O at 1.90 to 2.12 Å. A 3-fold site of O is empty, 1.12 Å from the N and 1.63 Å from the H. Those two atoms are 1.02 Å apart. Its largest moments, in μB, are 0.48 on N and 0.30 on O.", "energy_eV": {"HSE06": 164.309}, "of_which_Kumagai_Oba_correction_eV": 0.754}, {"method": "HSE06", "charge": 2, "stable_for_fermi_levels_eV": [1.22, 1.73], "net_spin_μB": 0, "structure": "One N lies 0.97 Å from a 3-fold site of O, with 1 H at 1.02 Å, 1 O at 1.45 Å and 2 Zr at 2.18 to 2.30 Å. One H lies between the sites, with 1 N at 1.02 Å and 3 O at 1.96 to 2.25 Å. Those two atoms are 1.02 Å apart.", "energy_eV": {"HSE06": 165.046}, "of_which_Kumagai_Oba_correction_eV": 0.34, "nearest_atoms": ["N -0.28 0.42 0.03", "H 0.28 -0.42 -0.03", "O -0.17 1.02 -1.29", "O -0.95 -2.16 -0.01", "Zr 0.95 2.20 0.29", "O 1.93 -1.65 -0.93", "Zr -2.24 -0.63 0.63", "O 1.45 -1.68 1.68", "O 2.36 0.92 -0.75", "Zr 1.33 -0.22 -2.41", "O -2.84 0.90 -0.70", "O -0.88 3.11 -0.01", "O 1.78 0.99 1.91", "O -0.41 -1.32 -2.67", "Zr 0.81 -3.24 0.29", "Zr 3.07 -0.60 0.69"], "next_state_found": {"method": "HSE06", "higher_by_eV": {"HSE06": 0.31}, "net_spin_μB": 0, "structure": "One H lies between the sites, with 1 N at 1.02 Å and 2 O at 1.82 to 1.99 Å. One N lies 0.78 Å from a 3-fold site of O, with 1 H at 1.02 Å, 1 O at 1.46 Å and 3 Zr at 2.32 to 2.36 Å. Those two atoms are 1.02 Å apart. Of the host's other atoms, these have drawn apart: Zr–O from 2.16 to 3.01 Å."}}, {"method": "HSE06", "charge": 1, "stable_for_fermi_levels_eV": null, "net_spin_μB": 1, "structure": "One H lies between the sites, with 1 N at 1.02 Å and 3 O at 1.95 to 2.33 Å. One N lies 0.34 Å from a 3-fold site of O, with 1 H at 1.02 Å, 3 Zr at 2.21 to 2.37 Å and 7 O at 2.64 to 2.81 Å. Those two atoms are 1.02 Å apart. Its largest moments, in μB, are 0.74 on N.", "energy_eV": {"HSE06": 167.276}, "of_which_Kumagai_Oba_correction_eV": 0.093}, {"method": "HSE06", "charge": 0, "stable_for_fermi_levels_eV": [1.73, 4.47], "net_spin_μB": 0, "structure": "One N lies on a 3-fold site of O, with 1 H at 1.02 Å, 3 Zr at 2.12 to 2.21 Å and 2 O at 2.59 to 2.63 Å. One H lies between the sites, with 1 N at 1.02 Å, 3 O at 2.13 to 2.53 Å and 2 Zr at 2.37 to 2.50 Å. Those two atoms are 1.02 Å apart.", "energy_eV": {"HSE06": 168.514}, "of_which_Kumagai_Oba_correction_eV": 0, "nearest_atoms": ["N -0.23 0.36 0.27", "H 0.23 -0.36 -0.27", "Zr 0.93 2.03 -0.35", "Zr -2.10 -0.65 0.10", "O -0.85 -2.17 -0.62", "Zr 0.45 -0.20 2.30", "O 1.58 -1.76 1.07", "O 1.99 -1.66 -1.56", "O 2.06 0.95 1.32", "O -1.29 -1.30 2.01", "O 0.18 1.37 -2.29", "O 2.47 0.87 -1.32", "O -0.72 1.32 2.98", "Zr 1.33 -0.17 -2.98", "O -0.82 3.09 -0.63", "Zr 3.14 -0.62 0.09", "Zr 0.89 -3.26 -0.33", "O -2.72 0.85 -1.32"], "next_state_found": {"method": "HSE06", "higher_by_eV": {"HSE06": 0.04}, "net_spin_μB": 0, "structure": "One H lies between the sites, with 1 N at 1.02 Å, 4 O at 2.19 to 2.60 Å and 2 Zr at 2.33 to 2.36 Å. One N lies on a 3-fold site of O, with 1 H at 1.02 Å, 3 Zr at 2.11 to 2.20 Å and 2 O at 2.62 to 2.64 Å. Those two atoms are 1.02 Å apart."}}, {"method": "HSE06", "charge": -1, "stable_for_fermi_levels_eV": null, "net_spin_μB": 1, "structure": "One N lies on a 3-fold site of O, with 1 H at 1.02 Å, 3 Zr at 2.11 to 2.20 Å and 2 O at 2.60 to 2.64 Å. One H lies between the sites, with 1 N at 1.02 Å, 2 O at 2.09 to 2.37 Å and 2 Zr at 2.40 to 2.49 Å. Those two atoms are 1.02 Å apart. Its largest moments, in μB, are 0.29 on Zr.", "energy_eV": {"HSE06": 173.772}, "of_which_Kumagai_Oba_correction_eV": 0.047}, {"method": "HSE06", "charge": -2, "stable_for_fermi_levels_eV": [4.47, 5.21], "net_spin_μB": 0, "structure": "One N lies on a 4-fold site of O, with 4 Zr at 2.11 to 2.19 Å, 4 O at 2.59 to 2.73 Å and 1 H at 2.70 Å. One H lies between the sites, with 2 Zr at 2.00 Å and 4 O at 2.16 to 2.25 Å. Those two atoms are 2.70 Å apart.", "energy_eV": {"HSE06": 177.456}, "of_which_Kumagai_Oba_correction_eV": 0.261, "nearest_atoms": ["N -0.35 0.83 -1.01", "H 0.35 -0.83 1.01", "Zr -0.13 -0.74 2.95", "Zr 0.33 -2.77 0.51", "Zr 0.28 2.28 0.39", "Zr -1.86 -0.28 0.01", "O -1.47 -1.88 1.47", "O 1.71 -1.59 -0.49", "O -0.89 0.83 1.69", "Zr -1.48 1.84 -2.59", "Zr 0.71 -0.69 -2.18", "O 1.00 -2.41 2.46", "O -2.75 0.39 -1.87", "O -0.84 3.41 -1.22", "O 2.04 1.19 0.71", "O -0.82 -1.86 -1.19", "O 0.07 0.75 -3.67", "O 1.60 0.35 3.32", "O 2.48 0.38 -1.92"], "next_state_found": {"method": "HSE06", "higher_by_eV": {"HSE06": 0.08}, "net_spin_μB": 0, "structure": "One N lies on a 4-fold site of O, with 4 Zr at 2.05 to 2.18 Å, 1 H at 2.19 Å and 1 O at 2.53 Å. One H lies between the sites, with 3 Zr at 1.97 to 2.35 Å, 3 O at 2.13 to 2.28 Å and 1 N at 2.19 Å. Those two atoms are 2.19 Å apart."}}], "search": {"charges_tried": [-4, -3, -2, -1, 0, 1, 2, 3, 4, 5, 6, 7, 8], "r2SCAN_relaxations_in_the_small_cell": 840, "r2SCAN_relaxations_in_the_main_cell": 100, "HSE06_relaxations": 52}, "host_crystal": {"lattice": "relaxed in r²SCAN", "primitive_cell_Å": ["5.1540 0.0000 -0.0098", "0.0000 5.2256 0.0000", "-0.8618 0.0000 5.2606"], "atoms_Å": ["Zr 0.9036 0.2201 1.5249", "Zr 3.3885 5.0055 3.7259", "Zr 3.8195 2.8328 1.0956", "Zr 0.4727 2.3927 4.1552", "O -0.1904 3.8812 2.7459", "O 4.4826 1.3444 2.5049", "O 4.0516 1.2684 5.1352", "O 0.2405 3.9572 0.1156", "O 1.6574 0.8734 3.4432", "O 2.6348 4.3522 1.8076", "O 2.2039 3.4861 4.4379", "O 2.0883 1.7394 0.8129"], "static_permittivity_in_r2SCAN_xx_yy_zz": [22.5, 21.0, 16.8], "supercells": {"small": {"atoms": 72, "nearest_image_Å": 9.6}, "main": {"atoms": 144, "nearest_image_Å": 12.5, "matrix": [[-1, -2, -1], [1, -2, 1], [-2, 1, 1]], "k_point": [0.23, -0.23, 0.208]}, "large": {"atoms": 288, "nearest_image_Å": 16}}}, "notes_on_the_results": {"notes_with_values_in_HSE06_unless_they_name_another_method": ["N_O–H_i(+6) has a charge correction of 2.9 eV, so its energy is less sure.", "N_O–H_i(+6) fits a point charge poorly, so its correction may be off by 0.2 eV, by a rough estimate.", "N_O–H_i(+5) fits a point charge poorly, so its correction may be off by 0.2 eV, by a rough estimate.", "In HSE06 the host traps a hole by itself, 0.17 eV from the band's edge, so a further one that a defect holds no more than 0.05 eV deeper isn't counted."]}, "run_times": ["search of many r²SCAN relaxations, four at a time, in the small cell, 16 runs (72 to 73 atoms): 695 to 2,419 s each on 16 vCPUs (AMD EPYC).", "r²SCAN relaxation, in the main cell, 101 runs: 39 to 330 s each on 8 vCPUs (AMD EPYC).", "HSE06 band edges, in the primitive cell (12 atoms): 15 s on 32 vCPUs (AMD EPYC).", "r²SCAN band edges, in the primitive cell, 2 runs (12 atoms): 4 to 33 s each on 32 vCPUs (AMD EPYC).", "HSE06 relaxation, in the main cell, 53 runs: 6 to 31 s each on one H100.", "r²SCAN relaxation, in the large cell, 7 runs: 4 to 13 s each on one H100.", "PBE0 relaxation, in the main cell, 7 runs: 6 to 12 s each on one H100.", "PBE0 band edges, in the primitive cell (12 atoms): 13 s on 32 vCPUs (AMD EPYC)."]}